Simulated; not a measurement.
{"formula": "Pr3Mn2Sb3O14", "space_group": "R-3m", "property": "phonon spectrum", "method": {"name": "harmonic phonons by finite displacements in r²SCAN+U", "program": "Our DFT code for the forces and phonopy 4.13 for the interpolation, with our own scripts for the force constants and sums", "known_error": "In our tests of r²SCAN, 11 of 136 crystals with a measured structure had an imaginary mode, and in 7 crystals whose lowest mode was at 20i to 73i cm⁻¹, VASP's lay within 9 cm⁻¹ of it."}, "notes": ["The force constants are from frozen waves at 4 distinct wavevectors, on a superlattice that is at least 14 Å across.", "The LO–TO splitting is from Born charges and ε∞ found by perturbation theory in our DFT code with PBEsol+U, on the crystal as relaxed in PBEsol+U, with a U of 3.9 eV on Mn, so the longitudinal modes and the highest frequency are less sure than the rest.", "The zone's boundary is listed only where a wave doubles the cell.", "The forces are those of its calculated ferrimagnetic order at 0 K.", "The dispersion's lines are in the reciprocal axes of the conventional cell, and run from Γ up to the wave that doubles the primitive cell. A point with * is interpolated, which is least sure for the lowest branches, and can make a real mode imaginary. At ζ = 0 the longitudinal modes have their shift for that direction.", "A negative frequency is an imaginary one.", "Wavevectors q are in the reciprocal axes of the conventional cell.", "Our tests of these vibrations against measurement had no crystal with a partly filled 4f shell in the core.", "The values leave out spin–orbit coupling.", "The remaining notes are on the crystal's structure and ground state.", "Pr is calculated as trivalent, with its 4f electrons held in the core, so their moment and levels are left out. Its PAW file is pslibrary's, regenerated with an added f projector that was set by agreement with VASP.", "Pr's filled 4f level can really lie above the anions' bands, and narrow the gap greatly.", "In our tests on oxides of divalent Mn or Ni, the gap in r²SCAN with a U was mostly too narrow, by up to 1.8 eV.", "The ground state's values with spin–orbit coupling are our DFT code's without it, plus the changes that VASP finds in r²SCAN+U, since our DFT code can't add it with our PAW files that hold 4f electrons in the core.", "r²SCAN+U can choose the wrong magnetic order, or give one to a crystal that really has none."], "caution": "Some of these results are doubtful; see the notes after them.", "values": {"has_imaginary_modes": true, "most_imaginary_frequency_cm-1": -71, "most_imaginary_at": "Γ", "highest_frequency_cm-1": 762, "optical_frequencies_at_gamma_cm-1": [-71, -71, 78, 96, 96, 113, 113, 117, 133, 133, 158, 165, 165, 165, 187, 197, 197, 203, 203, 232, 232, 262, 268, 276, 295, 295, 301, 302, 302, 309, 316, 316, 329, 351, 351, 352, 352, 363, 363, 385, 399, 411, 411, 420, 420, 445, 483, 487, 494, 494, 522, 572, 572, 575, 631, 631, 633, 683, 683, 692, 700, 749, 749], "frequencies_at_zone_boundary_cm-1": {"q = (1/2, 0, 1/2)": [-67, -7, 77, 78, 78, 84, 113, 121, 124, 130, 137, 141, 150, 152, 164, 167, 168, 178, 181, 202, 207, 212, 217, 231, 246, 247, 265, 267, 275, 298, 303, 303, 316, 327, 332, 340, 347, 366, 369, 371, 382, 385, 387, 395, 402, 404, 409, 443, 465, 476, 495, 508, 518, 524, 561, 588, 600, 625, 630, 669, 671, 677, 688, 727, 756, 757], "q = (0, 0, 3/2)": [-54, -54, 84, 84, 91, 96, 96, 110, 110, 135, 135, 136, 150, 164, 181, 181, 185, 186, 186, 197, 197, 213, 215, 215, 226, 232, 264, 264, 279, 305, 316, 321, 321, 323, 325, 325, 333, 333, 359, 359, 376, 376, 397, 397, 397, 419, 419, 446, 452, 469, 505, 507, 507, 548, 574, 599, 599, 621, 621, 671, 672, 672, 692, 747, 752, 752], "q = (0, 1/2, 1)": [-48, -40, 82, 86, 91, 107, 110, 115, 126, 132, 139, 148, 150, 156, 165, 167, 172, 183, 198, 199, 200, 202, 227, 229, 245, 246, 248, 248, 264, 290, 303, 312, 322, 326, 332, 346, 353, 353, 354, 368, 372, 374, 395, 399, 402, 406, 408, 446, 465, 471, 492, 502, 522, 538, 569, 593, 599, 606, 632, 651, 678, 685, 709, 723, 751, 760]}, "dispersion_cm-1": {"(ζ, 0, 0)": {"ζ = 0": [-71, -54, 0, 0, 0, 78, 96, 97, 113, 116, 117, 133, 137, 158, 165, 165, 166, 187, 197, 202, 203, 203, 231, 233, 262, 268, 276, 295, 298, 301, 302, 302, 309, 315, 329, 351, 351, 352, 352, 363, 363, 385, 399, 411, 411, 411, 420, 445, 483, 487, 492, 494, 494, 522, 572, 572, 575, 631, 633, 667, 683, 692, 700, 709, 749, 749], "ζ = 3/4*": [-61, -33, 74, 82, 89, 98, 110, 113, 123, 130, 132, 136, 145, 148, 166, 166, 186, 187, 191, 198, 205, 208, 209, 235, 236, 246, 263, 271, 271, 291, 300, 315, 316, 327, 334, 339, 343, 352, 358, 366, 376, 376, 387, 395, 398, 415, 416, 442, 463, 470, 500, 503, 515, 538, 576, 585, 600, 614, 631, 651, 676, 685, 710, 726, 754, 754], "ζ = 3/2": [-48, -40, 82, 86, 91, 107, 110, 115, 126, 132, 139, 148, 150, 156, 165, 167, 172, 183, 198, 199, 200, 202, 227, 229, 245, 246, 248, 248, 264, 290, 303, 312, 322, 326, 332, 346, 353, 353, 354, 368, 372, 374, 395, 399, 402, 406, 408, 446, 465, 471, 492, 502, 522, 538, 569, 593, 599, 606, 632, 651, 678, 685, 709, 723, 751, 760]}, "(ζ, ζ, 0)": {"ζ = 0": [-71, -54, 0, 0, 0, 78, 96, 97, 113, 116, 117, 133, 137, 158, 165, 165, 166, 187, 197, 202, 203, 203, 231, 233, 262, 268, 276, 295, 298, 301, 302, 302, 309, 315, 329, 351, 351, 352, 352, 363, 363, 385, 399, 411, 411, 411, 420, 445, 483, 487, 492, 494, 494, 522, 572, 572, 575, 631, 633, 667, 683, 692, 700, 709, 749, 749], "ζ = 1/3*": [-53, -35, 79, 94, 99, 104, 107, 117, 125, 128, 135, 142, 142, 155, 164, 171, 175, 180, 190, 197, 199, 216, 226, 227, 238, 241, 249, 275, 281, 282, 295, 303, 330, 331, 334, 344, 346, 348, 363, 372, 379, 386, 393, 394, 403, 404, 405, 444, 467, 472, 494, 503, 524, 528, 568, 583, 599, 629, 647, 649, 652, 684, 698, 740, 742, 762], "ζ = 1/2": [-48, -40, 82, 86, 91, 107, 110, 115, 126, 132, 139, 148, 150, 156, 165, 167, 172, 183, 198, 199, 200, 202, 227, 229, 245, 246, 248, 248, 264, 290, 303, 312, 322, 326, 332, 346, 353, 353, 354, 368, 372, 374, 395, 399, 402, 406, 408, 446, 465, 471, 492, 502, 522, 538, 569, 593, 599, 606, 632, 651, 678, 685, 709, 723, 751, 760]}, "(0, 0, ζ)": {"ζ = 0": [-71, -71, 0, 0, 0, 78, 96, 96, 113, 113, 121, 133, 133, 158, 165, 165, 166, 197, 197, 203, 203, 231, 231, 234, 262, 269, 282, 295, 295, 301, 302, 302, 309, 315, 315, 329, 351, 351, 352, 352, 363, 363, 385, 411, 411, 420, 420, 437, 456, 487, 494, 494, 510, 522, 572, 572, 575, 631, 631, 683, 683, 692, 700, 712, 749, 749], "ζ = 3/4*": [-63, -63, 51, 51, 84, 92, 102, 102, 110, 110, 133, 133, 134, 154, 174, 174, 182, 193, 193, 197, 197, 224, 228, 228, 235, 261, 275, 275, 282, 303, 312, 312, 312, 322, 322, 327, 341, 341, 356, 356, 370, 370, 390, 401, 401, 420, 420, 439, 461, 473, 502, 502, 507, 538, 574, 583, 583, 628, 628, 678, 678, 680, 692, 735, 751, 751], "ζ = 3/2": [-54, -54, 84, 84, 91, 96, 96, 110, 110, 135, 135, 136, 150, 164, 181, 181, 185, 186, 186, 197, 197, 213, 215, 215, 226, 232, 264, 264, 279, 305, 316, 321, 321, 323, 325, 325, 333, 333, 359, 359, 376, 376, 397, 397, 397, 419, 419, 446, 452, 469, 505, 507, 507, 548, 574, 599, 599, 621, 621, 671, 672, 672, 692, 747, 752, 752]}}, "density_of_states": {"bin_width_cm-1": 40, "percent_of_modes": [0, 2, 8, 9, 8, 7, 6, 6, 8, 9, 4, 4, 4, 2, 4, 3, 3, 3, 4, 0], "percent_imaginary": 3.0}, "mean_frequency_cm-1": null, "zero_point_energy_meV_per_atom": null, "vibrational_entropy_J_per_K_mol_atoms": null, "isochoric_heat_capacity_J_per_K_mol_atoms": null}, "structure": {"cell": {"a": 7.544, "c": 17.688}, "sites": [["Pr", "9d", 0.5, 0, 0.5], ["Mn", "3a", 0, 0, 0], ["Mn", "3b", 0, 0, 0.5], ["Sb", "9e", 0.5, 0, 0], ["O", "6c", 0, 0, 0.1133], ["O", "18h", 0.1314, 0.8686, 0.686], ["O", "18h", 0.1477, 0.8523, 0.4422]], "relaxed_in": "r²SCAN+U (U = 1.7 eV on Mn)", "starting_structure": "a calculated one from the Materials Project"}, "ground_state": {"method": "r²SCAN+U", "program": "our DFT code", "energy_above_hull_meV_per_atom": 0, "magnetic_order_without_4f_moments": "ferrimagnetic", "kind_of_order_is_decided_in_this_method": false}, "notes_on_the_results": {"notes": ["There are imaginary modes at 4 of the 4 wavevectors that were calculated. The lowest calculated mode is 71i cm⁻¹ at Γ. It has 77% of its kinetic energy on Mn and 11% on Pr, and moves the atoms mostly perpendicular to c. Mn moves furthest. So the crystal would distort at 0 K, unless zero-point motion prevents it. Heat can make such a structure stable, which harmonic phonons can't show.", "The optical frequencies at Γ are without the shift of the longitudinal modes, which takes none above the highest.", "The sums over the modes don't count as values, since they need every mode to be real. With every imaginary mode, which is 3.0% of all, taken as a real one of the same size, the sums over the zone give a mean frequency of 341 cm⁻¹, a zero-point energy of 63.4 meV per atom, and at 298 K an entropy of 20.8 and a heat capacity of 19.4 J/(K·mol of atoms). The lowest gap in the spectrum runs from 421 to 437 cm⁻¹.", "The remaining notes are on the crystal's structure and ground state.", "The magnetic order is undecided, since the lowest states are too close to rank with confidence."]}, "run_times": {"this_property": ["Our DFT code, r²SCAN+U single point, 71 runs (spin-polarised): from 15 s (22 atoms, 96 k-points) to 2.2 min (44 atoms, 48 k-points) on 16 vCPUs (AMD EPYC), summing to 70 min.", "Our DFT code, PBEsol+U single point, 2 runs (22 atoms, spin-polarised): 30 s (50 k-points) and 54 s (5×5×5 k-mesh) on 4 vCPUs (AMD EPYC).", "Our DFT code, PBEsol+U relaxation (22 atoms, 50 k-points, spin-polarised, 7 steps): 51 s on 16 vCPUs (AMD EPYC).", "Our DFT code, PBEsol+U single point with band energies (22 atoms, 5×5×5 k-mesh, bands at 33 k-points, spin-polarised): 21 s on 16 vCPUs (AMD EPYC).", "Our DFT code, PBEsol+U single point with band energies (22 atoms, 5×5×5 k-mesh, bands at 4 k-points, spin-polarised): 54 s on 4 vCPUs (AMD EPYC).", "Our DFT code, PBEsol+U DFPT permittivity and Born charges with their ground state (22 atoms, 80 k-points, 96-point k-mesh for the field's response in a reduced basis, spin-polarised): 4.3 min on 16 vCPUs (AMD EPYC).", "phonopy, phonon spectrum and thermal properties from given force constants (22 atoms): 4 s on 4 vCPUs (AMD EPYC).", "phonopy, phonon density of states from given force constants (22 atoms): 2 s on 4 vCPUs (AMD EPYC).", "phonopy, phonon dispersion from given force constants (22 atoms): 2 s on 4 vCPUs (AMD EPYC).", "Together these used 20 vCPU-hours."]}}